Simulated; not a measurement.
{"formula": "Bi2Se4Cl7", "space_group": "P-1", "property": "band gap", "method": {"name": "HSE06, without phonons or spin–orbit coupling, but for the values that name the coupling", "program": "dft", "known_error": "In our tests on 150 semiconductors to which it gave 1 to 4 eV, HSE06 missed the measured gap by 0.3 eV on average, and was up to about 1 eV too narrow in ionic ones."}, "notes": ["HSE06's band edges were sought on its k-mesh, at points where the ground state's bands lie at or near their edges, and where its own levels pointed to a narrower gap. So a place that symmetry doesn't fix is usually taken from those bands, and is only rough.", "The change that spin–orbit coupling makes to the gap is from HSE06 made self-consistent with it.", "Coordinates of k are in the reciprocal axes of the conventional cell."], "structure": {"cell": {"a": 10.363, "b": 11.641, "c": 13.467, "alpha": 75.8, "beta": 85.77, "gamma": 68.82}, "sites": [["Bi", "2i", -0.0066, 0.1664, 0.1937], ["Bi", "2i", 0.2156, 0.9657, 0.5042], ["Bi", "2i", 0.323, 0.9436, 0.0085], ["Bi", "2i", 0.3633, 0.1638, 0.6853], ["Se", "2i", 0.0603, 0.5098, 0.3057], ["Se", "2i", 0.1269, 0.6029, 0.4184], ["Se", "2i", 0.1405, 0.6147, 0.1574], ["Se", "2i", 0.2486, 0.4522, 0.0736], ["Se", "2i", 0.3591, 0.4702, 0.4187], ["Se", "2i", 0.4, 0.307, 0.2053], ["Se", "2i", 0.4036, 0.5869, 0.2618], ["Se", "2i", 0.4589, 0.5724, 0.8185], ["Cl", "2i", 0.0269, 0.9301, 0.3916], ["Cl", "2i", 0.0933, 0.5934, 0.8416], ["Cl", "2i", 0.1291, 0.2031, 0.0268], ["Cl", "2i", 0.1675, 0.1161, 0.7993], ["Cl", "2i", 0.1726, 0.8992, 0.1649], ["Cl", "2i", 0.1943, 0.7649, 0.6293], ["Cl", "2i", 0.1987, 0.1524, 0.3016], ["Cl", "2i", 0.207, 0.2333, 0.5258], ["Cl", "2i", 0.2419, 0.7807, 0.934], ["Cl", "2i", 0.2953, 0.4022, 0.6757], ["Cl", "2i", 0.3942, 0.7962, 0.4138], ["Cl", "2i", 0.4343, 0.9261, 0.6256], ["Cl", "2i", 0.4606, 0.0198, 0.1332], ["Cl", "2i", 0.473, 0.2647, 0.9234]], "relaxed_in": "r²SCAN+rVV10", "starting_structure": "a calculated one from the Materials Project"}, "values": {"band_gap_eV": 1.59, "gap_type": "indirect", "valence_top_at": "zone-boundary point k = (0.5, 0, −0.5)", "conduction_bottom_at": "zone-boundary point k = (0, 0.5, 0.5)", "least_direct_gap_eV": 1.64, "least_direct_gap_at": "near k = (0.08, −0.25, 0.22)", "band_gap_with_spin_orbit_eV": 1.59, "least_direct_gap_with_spin_orbit_eV": 1.62}, "ground_state": {"method": "r²SCAN+rVV10", "program": "dft", "energy_above_hull_meV_per_atom": 4, "band_gap_eV": 1.11, "band_gap_with_spin_orbit_eV": 1.11, "magnetic_order": "none"}, "run_times": {"this_property": ["HSE06 single point with band energies, 2 runs (52 atoms, 4 k-points): 2.1 min (bands at 7 k-points) and 2.2 min (bands at 3 k-points) on 32 vCPUs (Intel Xeon).", "HSE06+SOC single point with band energies (52 atoms, 4 k-points, bands at 3 k-points): 7.7 min on 32 vCPUs (AMD EPYC).", "Together these used 6.4 vCPU-hours."]}}